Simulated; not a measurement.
{"formula": "MgAl2O4", "space_group": "Cmcm", "property": "refractive index and optical absorption", "method": {"name": "r²SCAN by independent particles, moved to HSE06's gap, without excitons, local fields, phonons or spin–orbit coupling", "program": "dft", "known_error": "In our tests on 54 crystals with direct gaps over 1.2 eV, it missed the refractive index measured below the gap by 3% on average, while Abbe numbers were about a quarter too high, and absorption near the edge was often only half the measured."}, "notes": ["The onsets share the error of HSE06's gap. In our tests on 19 crystals other than halides to which it gave over 6 eV, HSE06 missed the measured gap, mostly an edge of absorption, by 0.65 eV on average, and was usually too narrow.", "The remaining notes are on the crystal's structure and ground state.", "The gap in r²SCAN is typically 20 to 30% too narrow, by our tests."], "values": {"refractive_index_at_long_wavelengths": 1.72, "electronic_permittivity": 2.94, "refractive_index_at_589_nm": 1.73, "refractive_index_at_589_nm_by_polarisation": {"along a": 1.74, "along b": 1.73, "along c": 1.72}, "birefringence_at_long_wavelengths": 0.02, "birefringence_at_589_nm": 0.021, "abbe_number": 87, "onset_of_direct_absorption_at_1_per_μm_eV": 7.25, "onset_above_band_gap_eV": 0.12, "onset_of_direct_absorption_at_10_per_μm_eV": 8.24, "direct_absorption_at_589_nm_per_μm": 0, "efficiency_of_an_ideal_solar_cell_0.5_μm_thick_by_direct_absorption_percent": 0.0}, "measured": ["Measured on MgAl2O4 (Fd-3m): electronic permittivity 3 (from n squared).", "Measured on MgAl2O4 (Fd-3m): electronic permittivity 2.95 (square of refractive index, labelled sodium D line).", "Measured on MgAl2O4 (Fd-3m): refractive index 1.714 (at 589 nm).", "Measured on MgAl2O4 (spinel, Fd-3m): refractive index 1.72 (visible light).", "Measured on MgAl2O4 (Fd-3m): refractive index 1.718 (powder, at 589 nm, grain immersion).", "Measured on MgAl2O4 (spinel, Fd-3m): refractive index 1.717 (at 589 nm, natural).", "Measured on MgAl2O4 (spinel, Fd-3m): refractive index 1.719 (ceramic, at 546 nm).", "Measured on MgAl2O4 (cubic spinel, Fd-3m): refractive index 1.72 (ceramic).", "Measured on MgAl2O4 (Fd-3m): refractive index 1.72 (mean index).", "Measured on MgAl2O4 (spinel, Fd-3m): refractive index 1.718 (isotropic)."], "structure": {"cell": {"a": 2.775, "b": 9.17, "c": 9.372}, "sites": [["Mg", "4c", 0, 0.1112, 0.25], ["Al", "8f", 0, 0.3656, 0.0731], ["O", "4a", 0, 0, 0], ["O", "4c", 0, 0.4518, 0.25], ["O", "8f", 0, 0.2698, 0.6101]], "relaxed_in": "r²SCAN", "starting_structure": "a calculated one from the Open Quantum Materials Database"}, "ground_state": {"method": "r²SCAN", "program": "dft", "energy_above_hull_meV_per_atom": 96, "magnetic_order": "none"}, "notes_on_the_results": {"notes": ["Every transition is moved up by 0.96 eV, which makes the least direct gap 7.13 eV, as in HSE06. That is also its band gap.", "The transition across r²SCAN's least direct gap, at Γ, is allowed: its Kane energy 2|p|²/m is 2.4 eV, as a mean over polarisations (7.3 along a, 0.00 along b and 0.00 along c).", "Some polarisation reaches 1 per μm at 7.15 eV, and at 7.64 eV all of them do, a spread of 0.50 eV. By axis, it is first reached at 7.15 eV along a, 7.64 eV along b and 7.29 eV along c.", "Up to 14 eV, the mean ε₂, smoothed, has a peak of 4.4 at 12.6 eV.", "The remaining notes are on the crystal's structure and ground state.", "The crystal lies 96 meV per atom above another structure of this formula, a measured one (COD 9005807) in space group Fd-3m."]}, "run_times": {"this_property": ["HSE06 single point with band energies (14 atoms, 40 k-points, bands at 3 k-points): 22 s on 16 vCPUs (AMD EPYC).", "r²SCAN single point with independent-particle optics, 2 runs (14 atoms, 180 k-points): 9 s (1 k-point for the optics, 24 empty bands) and 1.9 min (34 empty bands) on 4 vCPUs (Intel Xeon).", "Together these used 14 vCPU-minutes."]}}